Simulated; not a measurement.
{"formula": "Hf4AuGaN2", "space_group": "P-6m2", "property": "plasma frequency and Fermi velocity", "method": {"name": "r²SCAN", "program": "The DFT code and BoltzTraP2 26.3.1", "known_error": "In our tests on 28 metals, its plasma frequencies missed the measured ones by 13% in the median and were mostly too high, most of all in the magnets Fe and FeSn, at 1.7 and 2.6 times the measured."}, "notes": ["BoltzTraP2 interpolated the bands from 132 irreducible k-points. The sums over the Fermi surface are at 300 K, without spin–orbit coupling. The plasma frequency is Drude's, unscreened. All electrons are taken to have one mean free path λ, which isn't calculated. Correlations that make electrons heavier are left out."], "structure": {"cell": {"a": 3.232, "c": 13.82}, "sites": [["Hf", "2g", 0, 0, 0.3419], ["Hf", "2h", "1/3", "2/3", 0.1614], ["Au", "1a", 0, 0, 0], ["Ga", "1d", "1/3", "2/3", 0.5], ["N", "2i", "2/3", "1/3", 0.2504]], "relaxed_in": "r²SCAN", "starting_structure": "a calculated one from the Open Quantum Materials Database"}, "values": {"plasma_frequency_eV": 3.79, "rms_fermi_velocity_1e5_m_per_s": 5.26, "resistivity_times_mean_free_path_1e-16_ohm_m2": 18.9, "lowest_plasma_frequency_eV": 2.24, "highest_plasma_frequency_eV": 4.36, "resistivity_times_mean_free_path_along_best_axis_1e-16_ohm_m2": 14.6, "resistivity_times_mean_free_path_along_worst_axis_1e-16_ohm_m2": 45.6}, "ground_state": {"method": "r²SCAN", "program": "dft", "energy_above_hull_meV_per_atom": 65, "magnetic_order": "none"}, "notes_on_the_results": {"notes": ["The plasma frequency is 4.36 eV in the ab plane and 2.24 along c, with a root mean square of 3.79. On their own k-mesh, these sums have 0.31 states per eV and atom at the Fermi level.", "The resistivity times λ is 14.6 × 10⁻¹⁶ Ω m² in the ab plane and 45.6 along c, with a harmonic mean of 18.9."]}, "run_times": {"this_property": ["r²SCAN single point with band energies, 2 runs (8 atoms, 432 k-points): 22 s (bands at 72 k-points) and 27 s (bands at 132 k-points) on 4 vCPUs (AMD EPYC).", "r²SCAN single point with band energies (8 atoms, 432 k-points, bands at 320 k-points): 20 s on 16 vCPUs (AMD EPYC).", "BoltzTraP2, band interpolation and Boltzmann transport, 2 runs (8 atoms): 4 s (4 bands, 72 irreducible k-points) and 5 s (5 bands, 132 irreducible k-points) on 4 vCPUs (AMD EPYC).", "Together these used 9.2 vCPU-minutes."]}}